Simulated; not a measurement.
{"formula": "TaIr2Zn", "space_group": "I4/mmm", "property": "plasma frequency and Fermi velocity", "method": {"name": "r²SCAN", "program": "The DFT code and BoltzTraP2 26.3.1", "known_error": "In our tests on 28 metals, its plasma frequencies missed the measured ones by 13% in the median and were mostly too high, most of all in the magnets Fe and FeSn, at 1.7 and 2.6 times the measured."}, "notes": ["BoltzTraP2 interpolated the bands from 301 irreducible k-points. The sums over the Fermi surface are at 300 K, without spin–orbit coupling. The plasma frequency is Drude's, unscreened. All electrons are taken to have one mean free path λ, which isn't calculated. Correlations that make electrons heavier are left out."], "values": {"plasma_frequency_eV": 5.61, "rms_fermi_velocity_1e5_m_per_s": 8.37, "resistivity_times_mean_free_path_1e-16_ohm_m2": 13.2, "lowest_plasma_frequency_eV": 2.99, "highest_plasma_frequency_eV": 8.75, "resistivity_times_mean_free_path_along_best_axis_1e-16_ohm_m2": 5.56, "resistivity_times_mean_free_path_along_worst_axis_1e-16_ohm_m2": 42.7}, "structure": {"cell": {"a": 4.092, "c": 7.081}, "sites": [["Ta", "2a", 0, 0, 0], ["Ir", "4d", 0, 0.5, 0.25], ["Zn", "2b", 0, 0, 0.5]], "relaxed_in": "r²SCAN", "starting_structure": "a calculated one from the Alexandria database"}, "ground_state": {"method": "r²SCAN", "program": "dft", "energy_above_hull_meV_per_atom": 0, "magnetic_order": "none"}, "notes_on_the_results": {"notes": ["The plasma frequency is 2.99 eV in the ab plane and 8.75 along c, with a root mean square of 5.61. On their own k-mesh, these sums have 0.25 states per eV and atom at the Fermi level.", "The resistivity times λ is 42.7 × 10⁻¹⁶ Ω m² in the ab plane and 5.56 along c, with a harmonic mean of 13.2."]}, "run_times": {"this_property": ["r²SCAN single point with band energies, 3 runs (4 atoms, 800 k-points): from 9 s (bands at 126 k-points) to 13 s (bands at 320 k-points) on 4 vCPUs (AMD EPYC), summing to 35 s.", "BoltzTraP2, band interpolation and Boltzmann transport, 2 runs (4 atoms, 3 bands): 7 s (126 irreducible k-points) and 7 s (301 irreducible k-points) on 4 vCPUs (Intel Xeon).", "Together these used 3.3 vCPU-minutes."]}}